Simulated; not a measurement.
{"what": "Decomposition of MoOF4 in the gas", "formula": "MoOF4", "about": "The first step by which one uncharged molecule falls into two, in the gas, which competes with atomic layer deposition. Routes of several steps, chains of radicals, reactions between molecules and those on surfaces weren't searched, and any of them can be far faster. The molecule is a precursor, a co-reactant or a possible by-product of a cycle that deposits a conductor, and may never have been made. Formulas show which atoms are joined, and no multiple bonds.", "method": {"program": "The DFT code, in Gaussian basis sets, with all electrons and scalar relativity (X2C), but for the values that are marked as in plane waves.", "search": "The learned potential OrbMol-v2 searched each species' shapes, conformers and spins. It also ranked the breaking of every bond outside a ring, and the usual eliminations, in which an atom or group moves through a ring of up to six to another that then leaves. It sought the saddles of up to six with low products. DFT followed the loss of each ligand from a metal, and what the potential found likeliest of the rest. Retro-ene steps, those that break two bonds of a ring, and most within one alkyl group weren't searched.", "structures": "The lowest few forms of each low spin, and the saddles, were relaxed in PBE0-D3(BJ), which also gave the harmonic vibrations. That used x2c-TZVPPall on C and H, and the energies' basis on other atoms.", "energies": "Single points on those structures, each with a search for lower electronic states, in x2c-TZVPPall (quadruple zeta from K on) with added diffuse functions, and with no counterpoise correction. Open shells are unrestricted, and so is a singlet where that lowers it. Each species has the spin that is lowest in ωB97M-V, which is the main method, and a saddle has the molecule's. ωB97M(2) is a double hybrid, which can fail badly for a partly filled d shell.", "CCSD(T)": "On restricted Hartree–Fock orbitals, in x2c-TZVPPall, plus MP2's change on going to x2c-QZVPPall with added diffuse functions. Hf to Hg instead have cc-pwCVTZ-PP and cc-pwCVQZ-PP, with core potentials. The valence is correlated, with any shells just under it. It isn't extrapolated to a complete basis.", "plane_waves": "Four functionals that are used on metals' surfaces are shown for comparison, and enter no rate. They are PAW single points on the same structures and spins, with 10 Å or more between periodic images, and cutoffs centred on 510 or 570 eV. RPBE has no dispersion, and optB88-vdW is close kin to rev-vdW-DF2, so their agreement shows little.", "thermal_terms": "An ideal gas of rigid rotors with unscaled harmonic vibrations, in one conformer. The entropy of modes under about 100 cm⁻¹ is damped by Grimme's formula. All the methods share these terms, and the spin–orbit shift.", "charges_and_bond_orders": "Intrinsic charges come from the DFT code's own form of intrinsic atomic orbitals, and bond orders are Wiberg–Mayer indices in similar orbitals.", "rates": "A channel with a saddle has transition-state theory's rate, with no tunnelling. One without is a rough ceiling, as no path was calculated: the equilibrium constant, times the rate at which its products would rejoin at every collision of hard spheres 5 Å across. That ceiling and kT/h cap every channel. A barrier to rejoining, a change of spin or the need to line up can make the real rate lower by powers of ten. Each is then slowed to 100 Pa of N2 by Lindemann and Hinshelwood's formula, with strong collisions and harmonic states. They're forward rates alone, and an error of 10 kJ/mol changes one 8-fold at 300 °C. The shared entropies' error can be tenfold too, and isn't in the spread."}, "check_against_measurements": "On 30 measured transition metals' bond enthalpies (nearly all to F, Cl or methyl, and none of them to Zr or Hf), ωB97M-V is off by a mean of 18 kJ/mol (4.8%), and passes the marks that were set beforehand. On 19 measured enthalpies of splitting dimers (halides of Li, Na, K, Al, Ga, In, Sn and Fe, and Al2Me6), ωB97M-V is off by a mean of 5 kJ/mol (3.1%), and passes the marks that were set beforehand. Its cases on iron's chlorides hadn't all given a value. Against 5 measured rates of silanes' and aluminium alkyls' eliminations at high pressure, the rates were off by a mean factor of 18.1 in ωB97M-V, 19.8 in PBE0-D3(BJ) and 86.0 in r²SCAN-D4. As free-energy barriers, in ωB97M-V, 8 differences between them of over 0.2 eV (0.68 on average) were 29% off, and 100% had the right sign. So ωB97M-V missed our pass mark (tenfold, with differences under 50% off and 85% right in sign). No transition metal's rate was checked, nor the slowing at low pressure.", "searched": {"starts_of_the_molecule": 20, "channels_ranked_by_the_learned_potential": 3, "saddles_sought": 0, "saddles_that_it_found": 0}, "doubts": ["Some of these results are doubtful; see the notes after them."], "channels": [{"reaction": "MoOF4 → MoOF3 + F", "how": "a ligand leaves the metal", "products_less_the_molecule": {"enthalpy_at_298_K_kJ_per_mol": {"ωB97M-V": 416.6, "PBE0-D3(BJ)": 419.2, "r²SCAN-D4": 464.3, "ωB97M(2)": 431.3, "CCSD(T)": 422.3}, "agreement": "They agree on its sign, and span 48 kJ/mol, or 11% of ωB97M-V's.", "the_same_in_plane_waves": {"rev-vdW-DF2": 494.5, "r²SCAN+rVV10": 470.4, "optB88-vdW": 486.8, "RPBE": 442.3}, "spin–orbit_shift_within_those_kJ_per_mol (self-consistent two-component PBE0's)": -2.1, "PBE0-D3(BJ)_entropy_at_298_K_and_1_bar_J_per_mol_K": 174}, "ceiling_on_the_forward_rate_at_300_°C": {"log10_per_s_in_100_Pa_of_N2": {"ωB97M-V": -19.4, "PBE0-D3(BJ)": -19.6, "r²SCAN-D4": -23.5, "ωB97M(2)": -20.7, "CCSD(T)": -19.9}, "in_ωB97M-V": {"at_high_pressure": {"log10_per_s": -19.0, "Arrhenius_energy_kJ_per_mol": 413, "log10_of_the_prefactor_per_s": 18.6}, "log10_of_the_share_of_10_Pa_of_this_reactant_that_this_step_alone_would_split_at_equilibrium": -12.5}}}, {"reaction": "MoOF4 → MoF4 + O", "how": "a ligand leaves the metal", "products_less_the_molecule": {"enthalpy_at_298_K_kJ_per_mol": {"ωB97M-V": 547.1, "PBE0-D3(BJ)": 552.5, "r²SCAN-D4": 617.7, "ωB97M(2)": 595.4, "CCSD(T)": 575.0}, "agreement": "They agree on its sign, and span 71 kJ/mol, or 13% of ωB97M-V's.", "the_same_in_plane_waves": {"rev-vdW-DF2": 676.2, "r²SCAN+rVV10": 623.8, "optB88-vdW": 661.9, "RPBE": 613.1}, "spin–orbit_shift_within_those_kJ_per_mol (self-consistent two-component PBE0's)": -1.4, "PBE0-D3(BJ)_entropy_at_298_K_and_1_bar_J_per_mol_K": 169}, "ceiling_on_the_forward_rate_at_300_°C": {"log10_per_s_in_100_Pa_of_N2": {"ωB97M-V": -31.2, "PBE0-D3(BJ)": -31.7, "r²SCAN-D4": -37.6, "ωB97M(2)": -35.6, "CCSD(T)": -33.7}, "in_ωB97M-V": {"at_high_pressure": {"log10_per_s": -31.2, "Arrhenius_energy_kJ_per_mol": 543, "log10_of_the_prefactor_per_s": 18.3}, "log10_of_the_share_of_10_Pa_of_this_reactant_that_this_step_alone_would_split_at_equilibrium": -18.6}}}], "oligomers": {"Mo2O2F8 → 2 MoOF4": {"enthalpy_at_298_K_kJ_per_mol": {"ωB97M-V": 57.0, "PBE0-D3(BJ)": 42.2, "r²SCAN-D4": 53.6, "ωB97M(2)": 65.7, "CCSD(T)": 69.1}, "agreement": "They agree on its sign, and span 27 kJ/mol, or 47% of ωB97M-V's.", "the_same_in_plane_waves": {"rev-vdW-DF2": 37.2, "r²SCAN+rVV10": 59.6, "optB88-vdW": 45.3, "RPBE": -8.5}, "spin–orbit_shift_within_those_kJ_per_mol (self-consistent two-component PBE0's)": -0.1, "PBE0-D3(BJ)_entropy_at_298_K_and_1_bar_J_per_mol_K": 169}, "log10_of_the_share_of_formula_units_that_are_single_in_10_Pa": {"100 °C": {"ωB97M-V": 0.0, "PBE0-D3(BJ)": 0.0, "r²SCAN-D4": 0.0, "ωB97M(2)": 0.0, "CCSD(T)": 0.0}, "200 °C": {"ωB97M-V": 0.0, "PBE0-D3(BJ)": 0.0, "r²SCAN-D4": 0.0, "ωB97M(2)": 0.0, "CCSD(T)": 0.0}, "300 °C": {"ωB97M-V": 0.0, "PBE0-D3(BJ)": 0.0, "r²SCAN-D4": 0.0, "ωB97M(2)": 0.0, "CCSD(T)": 0.0}, "400 °C": {"ωB97M-V": 0.0, "PBE0-D3(BJ)": 0.0, "r²SCAN-D4": 0.0, "ωB97M(2)": 0.0, "CCSD(T)": 0.0}}}, "these_channels_together": {"conditions": "10 Pa of the vapour in 100 Pa of N2. In ωB97M-V at 300 °C the fastest is MoOF4 → MoOF3 + F, which has only a ceiling. Each channel is weighted by the share of the formula units that are in its reactant.", "fastest_of_them_at_300_°C": "the same in every method", "log10_of_the_ceiling_on_the_forward_rate_per_s": {"100 °C": {"ωB97M-V": -39.3, "PBE0-D3(BJ)": -39.7, "r²SCAN-D4": -45.9, "ωB97M(2)": -41.3, "CCSD(T)": -40.1}, "200 °C": {"ωB97M-V": -27.2, "PBE0-D3(BJ)": -27.4, "r²SCAN-D4": -32.3, "ωB97M(2)": -28.7, "CCSD(T)": -27.8}, "300 °C": {"ωB97M-V": -19.4, "PBE0-D3(BJ)": -19.6, "r²SCAN-D4": -23.5, "ωB97M(2)": -20.7, "CCSD(T)": -19.9}, "400 °C": {"ωB97M-V": -14.2, "PBE0-D3(BJ)": -14.3, "r²SCAN-D4": -17.5, "ωB97M(2)": -15.2, "CCSD(T)": -14.6}}, "spread_across_methods_in_powers_of_ten": {"100 °C": 6.6, "200 °C": 5.2, "300 °C": 4.1, "400 °C": 3.4}, "°C_at_which_the_ceiling_on_the_forward_rate_reaches_0.01_per_s": {"ωB97M-V": "over 800", "PBE0-D3(BJ)": "over 800", "r²SCAN-D4": "over 800", "ωB97M(2)": "over 800", "CCSD(T)": "over 800"}, "°C_at_which_MoOF4 → MoOF3 + F_alone_would_split_1%_of_10_Pa_of_its_reactant_at_equilibrium": {"ωB97M-V": "over 800", "PBE0-D3(BJ)": "over 800", "r²SCAN-D4": "over 800", "ωB97M(2)": "over 800", "CCSD(T)": "over 800"}}, "species": [{"species": "MoOF4", "spin_in_ωB97M-V": "singlet", "in_PBE0-D3(BJ)": {"ligands": [{"ligand": "F", "count": 4, "distances_Å": {"Mo–F": [1.833]}, "summed_bond_order": 0.76, "intrinsic_charge_e": -0.44}, {"ligand": "O", "count": 1, "distances_Å": {"Mo–O": [1.636]}, "summed_bond_order": 2.0, "intrinsic_charge_e": -0.4}], "centre's_charge_e": {"intrinsic": 2.17, "Bader": 3.05}, "dipole_moment_D": 0.14, "highest_filled_level_eV": -11.95, "orbital_gap_eV": 6.98, "zero_point_energy_kJ_per_mol": 34.2, "entropy_at_298_K_J_per_mol_K": 335, "atoms_Å": "Mo 0.000 0.000 0.000; F -0.377 1.596 0.818; F 0.300 -0.942 -1.543; F 1.690 0.669 -0.237; F -1.767 -0.015 -0.489; O 0.129 -1.093 1.211"}}, {"species": "Mo2O2F8", "spin_in_ωB97M-V": "singlet", "in_PBE0-D3(BJ)": {"ligands": [{"ligand": "F", "count": 6, "distances_Å": {"Mo–F": [1.818]}, "summed_bond_order": 0.8, "intrinsic_charge_e": -0.41}, {"ligand": "F, bridging", "count": 2, "distances_Å": {"Mo–F": [1.921, 2.412]}, "summed_bond_order": 0.65, "intrinsic_charge_e": -0.52}, {"ligand": "O", "count": 2, "distances_Å": {"Mo–O": [1.633]}, "summed_bond_order": 2.05, "intrinsic_charge_e": -0.36}], "distances_from_the_first_centre_to_the_others_Å": [3.574], "first_centre's_charge_e": {"intrinsic": 2.15, "Bader": 3.07}, "atoms_Å": "Mo 0.000 0.000 0.000; F 0.631 -1.616 -0.545; F 0.902 -0.195 1.577; F 1.417 2.905 -1.804; F 0.125 1.886 0.345; O -1.537 -0.313 0.455; Mo 2.319 2.710 -0.226; F 1.687 4.326 0.319; F 2.540 2.221 1.520; F -0.222 0.488 -1.747; F 2.195 0.825 -0.572; O 3.856 3.024 -0.681"}}, {"species": "MoOF3", "spin_in_ωB97M-V": "doublet", "spins_relaxed_in_DFT": ["doublet"], "in_PBE0-D3(BJ)": {"ligands": [{"ligand": "F", "count": 3, "distances_Å": {"Mo–F": [1.852]}, "summed_bond_order": 0.78, "intrinsic_charge_e": -0.48}, {"ligand": "O", "count": 1, "distances_Å": {"Mo–O": [1.646]}, "summed_bond_order": 2.01, "intrinsic_charge_e": -0.47}], "centre's_charge_e": {"intrinsic": 1.93, "Bader": 2.64}, "atoms_Å": "Mo 0.000 0.000 0.000; F 1.754 -0.195 0.559; F -0.708 -1.184 1.236; F -0.185 -0.691 -1.705; O -0.490 1.519 0.401"}}, {"species": "F", "spin_in_ωB97M-V": "doublet"}, {"species": "MoF4", "spin_in_ωB97M-V": "triplet", "spins_relaxed_in_DFT": ["singlet", "triplet"], "other_low_spins'_electronic_energies_over_it_kJ_per_mol": {"broken-symmetry singlet": {"ωB97M-V": 34.7, "PBE0-D3(BJ)": 40.0, "r²SCAN-D4": 45.6, "ωB97M(2)": 36.7}}, "in_PBE0-D3(BJ)": {"ligands": [{"ligand": "F", "count": 4, "distances_Å": {"Mo–F": [1.848]}, "summed_bond_order": 0.82, "intrinsic_charge_e": -0.48}], "centre's_charge_e": {"intrinsic": 1.93, "Bader": 2.48}, "atoms_Å": "Mo 0.000 0.000 0.000; F -1.280 0.960 0.925; F -0.492 -1.780 -0.062; F 1.627 0.160 0.861; F 0.145 0.659 -1.720"}}, {"species": "O", "spin_in_ωB97M-V": "triplet", "other_low_spins'_electronic_energies_over_it_kJ_per_mol": {"broken-symmetry singlet": {"ωB97M-V": 85.8, "PBE0-D3(BJ)": 72.3, "r²SCAN-D4": 61.5, "ωB97M(2)": 87.5}}}], "relaxed_again_in_plane_waves": {"method": "From the same search, relaxed in rev-vdW-DF2 with the spin held, and with vibrations by finite differences. Its entropy is harmonic, at 1 bar, with softer modes raised to 50 cm⁻¹.", "species": [{"species": "MoOF4", "in_rev-vdW-DF2": {"spin": "singlet", "entropy_at_298_K_J_per_mol_K": 340, "wavenumbers_cm⁻¹_(imaginary_as_negative)": "87 232 232 253 289 290 324 598 689 699 699 1039"}}, {"species": "Mo2O2F8", "in_rev-vdW-DF2": {"spin": "singlet", "entropy_at_298_K_J_per_mol_K": 519, "wavenumbers_cm⁻¹_(imaginary_as_negative)": "65 73 80 90 94 137 182 192 196 208 212 253 257 288 291 299 304 309 316 331 525 540 654 656 691 699 703 718 1037 1041"}}]}, "notes_on_the_results": {"doubts": ["ωB97M-V's energy of MoOF4 → MoF4 + O is 28 kJ/mol below CCSD(T)'s 584 (both electronic), so the main value is unsure."]}, "run_times": ["search over shapes, conformers and spins, with the learned potential OrbMol-v2, 4 runs (5 to 12 atoms): 17 to 87 s each on 4 vCPUs (AMD EPYC).", "rev-vdW-DF2 relaxations and vibrations in plane waves, in the DFT code, 2 runs (6 to 12 atoms): 363 to 1,575 s each on 8 vCPUs (AMD EPYC).", "single points in four functionals in plane waves, in the DFT code, 8 runs (1 to 12 atoms): 52 to 245 s each on 8 vCPUs (AMD EPYC, Intel Xeon).", "PBE0-D3(BJ) relaxations and vibrations, in the DFT code, 5 runs (1 to 6 atoms): 5 to 1,427 s each on 4 vCPUs (AMD EPYC).", "single points in four functionals, with PBE0's charges and bond orders, in the DFT code, 7 runs (1 to 6 atoms): 4 to 104 s each on 4 vCPUs (AMD EPYC).", "survey of the ways to fall apart, with the learned potential OrbMol-v2 (6 atoms): 43 s on 4 vCPUs (AMD EPYC).", "PBE0 single points without and with spin–orbit coupling, in the DFT code, 5 runs (1 to 6 atoms): 4 to 51 s each on 4 vCPUs (AMD EPYC).", "CCSD(T) in a triple-zeta basis, and MP2 in a quadruple-zeta one, in the DFT code, 3 runs (5 to 6 atoms): 44 to 160 s each on 8 vCPUs (AMD EPYC).", "PBE0-D3(BJ) relaxations and vibrations, in the DFT code (12 atoms): 1,077 s on 8 vCPUs (AMD EPYC).", "single points in four functionals, with PBE0's charges and bond orders, in the DFT code (12 atoms): 149 s on 8 vCPUs (AMD EPYC).", "PBE0 single points without and with spin–orbit coupling, in the DFT code (12 atoms): 22 s on 8 vCPUs (AMD EPYC).", "CCSD(T) in a triple-zeta basis, and MP2 in a quadruple-zeta one, in the DFT code (12 atoms): 34 s on one H200.", "CCSD(T) in a triple-zeta basis, and MP2 in a quadruple-zeta one, in the DFT code, 2 runs (1 atoms): 3 to 4 s each on 4 vCPUs (AMD EPYC)."]}